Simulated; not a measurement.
{"formula": "BaMgTe2", "space_group": "Pnma", "property": "point defect", "of": {"defect": "interstitial H"}, "method": {"name": "HSE06 supercell at one k-point, with the atoms held where r²SCAN+rVV10 left them after a search in PBEsol, and corrected for its size", "program": "VASP 6.6.1, with our DFT code for the band gap and the permittivities, and pydefect 0.10.1 for the correction", "known_error": "Hydrogen's levels were 0.09 eV from measured ones on average in eight semiconductors."}, "notes": ["Charges from +1 to −1 were calculated, in a supercell of 64 atoms whose images lie 12.2 Å apart. There, at one mean-value k-point, away from Γ, VASP relaxed twelve defect structures with PBEsol, and then, with r²SCAN+rVV10, the best at each charge that the defect held. A relaxation stops, often at its first step in the second functional, once it is predicted to gain under 4 meV more in the first or 8 meV in the second, and that gain is counted. One that runs out of steps may have up to 50 meV left. The size correction (after Kumagai and Oba) uses a static permittivity of 11 to 25 by axis.", "Only its likeliest places were calculated, so a lower one may have been missed. Only the nearest neighbours are listed, so longer bonds may be left out.", "The remaining notes are on the crystal's structure and ground state.", "The gap in r²SCAN+rVV10 is typically 20 to 30% too narrow, by our tests.", "With spin–orbit coupling a gap in r²SCAN+rVV10 is usually too narrow, so it needn't be nearer the real one than the gap without."], "structure": {"cell": {"a": 8.009, "b": 4.632, "c": 14.987}, "sites": [["Ba", "4c", 0.1248, 0.25, 0.1408], ["Mg", "4c", 0.4112, 0.25, 0.8927], ["Te", "4c", 0.1259, 0.25, 0.7535], ["Te", "4c", 0.2201, 0.25, 0.4765]], "relaxed_in": "r²SCAN+rVV10", "starting_structure": "a calculated one from the Alexandria database"}, "values": {"host_band_gap_eV": 1.95, "stable_charges": [1, -1], "transition_levels": [{"charges": "+1/-1", "above_valence_band_eV": 0.85, "below_conduction_band_eV": 1.1}]}, "ground_state": {"method": "r²SCAN+rVV10", "program": "our DFT code", "energy_above_hull_meV_per_atom": 37, "magnetic_order": "none"}, "notes_on_the_results": {"notes": ["VASP then ran HSE06 on three of the defect's structures and on the perfect cell, with the atoms held. Those are the states that were stable in r²SCAN or might become so, and the hybrid hasn't tested any other charge. The valence-band top is the perfect cell's highest level, moved by r²SCAN's step from its k-point to the true top, and the gap of 1.9 eV is HSE06's by our DFT code. These values leave out spin–orbit coupling, which narrows the ground state's gap by 0.12 eV.", "As the Fermi level rises through the gap, the defect's charge goes from +1 to −1. (+1/−1) lies 0.85 eV above the valence-band top and 1.10 eV below the conduction-band bottom. It takes more than one electron at once (negative U), and there the charge 0 lies 0.61 eV higher.", "Counting from the valence-band top, the study from r²SCAN+rVV10's energies, in the same gap, has (+1/−1) at 0.81 eV.", "At a charge of +1, it has 1 Te at 1.79 Å. At a charge of −1, it has 2 Mg at 1.98 Å and 1 Ba at 2.81 Å."]}, "run_times": {"this_property": ["Our DFT code, r²SCAN single point, 2 runs (16 atoms): 25 s (24 k-points) and 34 s (72 k-points) on 4 vCPUs (Intel Xeon).", "Our DFT code, r²SCAN single point with band energies (16 atoms, 24 k-points, bands at 86 k-points): 40 s on 4 vCPUs (Intel Xeon 6975P-C).", "Our DFT code, r²SCAN single point with band energies (16 atoms, 24 k-points, bands at 7 k-points): 5 s on 16 vCPUs (AMD EPYC).", "Our DFT code, HSE06 single point (16 atoms, 30 k-points): 90 s on 32 vCPUs (AMD EPYC).", "Our DFT code, r²SCAN single point with band energies (16 atoms, 32 k-points, bands at 4 k-points): 21 s on 4 vCPUs (AMD EPYC).", "Our DFT code, r²SCAN DFPT Γ-point phonons, permittivity and Born charges with their ground state (16 atoms, 30 k-points, further k-points of its own for the field's response): 86 s on 16 vCPUs (AMD EPYC).", "pydefect, finite-size charge corrections, 22 runs: 2 to 3 s each on 4 vCPUs (Intel Xeon), summing to 48 s.", "Its runs, timed or not, include those on the perfect crystal, and the semilocal search for the defect's structures."]}}